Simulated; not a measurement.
{"formula": "KCa(NH2)3", "space_group": "P2_1/c", "property": "Bader charges", "method": {"name": "r²SCAN, with Bader's analysis of the density", "program": "our DFT code", "known_error": "In our tests on over 100 crystals, our DFT code's and VASP's mean charges of an element differed by 0.01 e in the median, and by about 0.3 e at most, in perchlorates, where our DFT code's match a calculation with all the electrons."}, "notes": ["A Bader charge is not an oxidation state: in a salt it's usually smaller, and in an alloy it also counts how the atoms share the space.", "Our own script averages the atoms' charges, and gives any maximum of the density on a bond between two like atoms of a non-metal or metalloid to those atoms.", "The remaining notes are on the crystal's structure and ground state.", "The gap in r²SCAN is typically 20 to 30% too narrow, by our tests."], "structure": {"cell": {"a": 6.638, "b": 11.503, "c": 6.643, "beta": 107.51}, "sites": [["K", "4e", 0.2485, 0.088, 0.1132], ["Ca", "4e", 0.3389, 0.7382, 0.5857], ["N", "4e", 0.0917, 0.6644, 0.7643], ["N", "4e", 0.303, 0.5895, 0.3132], ["N", "4e", 0.4011, 0.1711, 0.567], ["H", "4e", 0.0557, 0.5921, 0.8355], ["H", "4e", 0.0462, 0.2106, 0.7732], ["H", "4e", 0.1453, 0.5902, 0.2318], ["H", "4e", 0.2477, 0.1626, 0.5658], ["H", "4e", 0.3457, 0.5088, 0.2773], ["H", "4e", 0.4468, 0.0863, 0.5638]], "relaxed_in": "r²SCAN", "starting_structure": "a calculated one from the Materials Project"}, "values": {"mean_charges_e": {"K": 0.84, "Ca": 1.57, "N": -1.38, "H": 0.29}, "mean_basin_volumes_Å3": {"K": 20.8, "Ca": 12.6, "N": 19.0, "H": 5.1}}, "ground_state": {"method": "r²SCAN", "program": "our DFT code", "energy_above_hull_meV_per_atom": 0, "magnetic_order": "none"}, "run_times": {"this_property": ["Our DFT code, r²SCAN single point with Bader charges (44 atoms, 84 k-points): 22 s on 16 vCPUs (AMD EPYC)."]}}